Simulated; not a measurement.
{"formula": "RaInP", "space_group": "Pnma", "property": "electric field gradients and quadrupole couplings", "method": {"name": "r²SCAN+rVV10", "program": "dft", "known_error": "In our tests on 74 crystals, 83 quadrupole couplings of various elements lay typically 10% from the measured ones, and within 25% four times in five, though small ones can be far off."}, "notes": ["The gradients are for atoms at rest. Vzz is the tensor's principal value of largest size. A coupling is the size of eQVzz/h, for the isotope's tabulated quadrupole moment Q (Stone, IAEA, INDC(NDS)-0833, 2021).", "Spin–orbit coupling is left out, which can move the gradients at and beside In. In our tests it moved some heavy elements' by next to nothing, and Bi's in Bi₂Se₃ by over half.", "We haven't compared a gradient at Ra with measurement, so the known error doesn't cover it.", "The remaining notes are on the crystal's structure and ground state.", "Nearly all the compounds of Ra from which the hull is built are copies of like elements' compounds, so a missing competing phase is likelier than usual."], "caution": "Some of these results are doubtful; see the notes after them.", "values": {"sites": {"Ra": {"Vzz_1e21_V_per_m2": 13.1, "asymmetry": 0.84}, "In": {"Vzz_1e21_V_per_m2": 10.1, "asymmetry": 0.04, "Vzz_axis": "towards a neighbouring P", "isotope": "115In", "quadrupole_coupling_size_MHz": 188, "highest_NQR_line_MHz": 31.3}, "P": {"Vzz_1e21_V_per_m2": 7.73, "asymmetry": 0.28}}}, "structure": {"cell": {"a": 7.787, "b": 5.135, "c": 9.525}, "sites": [["Ra", "4c", 0.1267, 0.25, 0.1584], ["In", "4c", 0.4932, 0.25, 0.921], ["P", "4c", 0.1643, 0.25, 0.8166]], "relaxed_in": "r²SCAN+rVV10", "starting_structure": "a guess, made by putting other elements into another crystal's structure, with its cell estimated from like compounds, by learned potentials and a fit to DFT's volumes"}, "ground_state": {"method": "r²SCAN+rVV10", "program": "dft", "energy_above_hull_meV_per_atom": 0, "magnetic_order": "none"}, "notes_on_the_results": {"notes": ["Among the atoms of In, Vzz lies along 2 different directions.", "By Löwdin's projections, In's p orbital along the axis of Vzz holds 0.52 electrons, and the two across it 0.68 each on average. These counts move charge from anions to cations, so they compare only between sites with like neighbours, and to about 0.03 electron. In our tests an imbalance of under 0.2 electron followed the gradient poorly.", "At Ra and P, a coarser mesh of k-points may change the gradient by up to a quarter, or by 0.04 × 10²¹ V/m² where it is small.", "Where the asymmetry is near 1, Vzz's sign and axis say little.", "The remaining notes are on the crystal's structure and ground state.", "The ground state's bands, in r²SCAN+rVV10, touch or overlap only slightly, and that functional can close a real gap."]}, "run_times": {"this_property": ["r²SCAN+rVV10 single point with electric field gradients, 2 runs (12 atoms): 18 s (240 k-points) and 26 s (480 k-points) on 16 vCPUs (Intel Xeon).", "r²SCAN+rVV10 single point (12 atoms, 240 k-points): 40 s on 16 vCPUs (Intel Xeon).", "Together these used 22 vCPU-minutes."]}}